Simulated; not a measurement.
{"formula": "Ti5Mn4Ir", "space_group": "P4/mmm", "property": "magnetic ground state among collinear orders", "method": {"name": "r²SCAN", "program": "dft", "known_error": "On metals of V to Ni other than oxides and halides in our tests, it told rightly whether a magnet has a net moment or is an antiferromagnet in 82 of 96, made strong magnets' net moments 14% too large on average, and gave moments to 13 of 22 that have no magnetic order. Its competing phases and elements may have used any of our builds. Put on one zero, their energies agreed within 0.13 meV per atom in nine of ten, but about one magnetic run in fifty ended in another state."}, "notes": ["The moments are spins alone, and a site's is that within a sphere whose radius is about 0.4 of its atom's shortest bond.", "A label such as Ti1 counts that element's sites, in the structure's order.", "The values with spin–orbit coupling rest on a further run, with no atom moved and the spins started along c. All the others leave it out.", "Plain r²SCAN's moments in the antiferromagnetic metals that we tested were about right where the measured ones are large, but 1 to 2 μB too high where those are about 2 μB or less. Plain r²SCAN also gives moments, small or large, to many metals that have no magnetic order."], "caution": "Some of these results are doubtful; see the notes after them.", "values": {"magnetic_order": "antiferromagnetic", "kind_of_order_is_decided_in_this_method": false, "net_moment_μB_per_formula_unit": 0.0, "site_moments_μB": {"Ti1": [0.85, -0.85], "Ti2": [0.57, -0.57], "Ti3": [0.19, -0.19], "Mn1": [2.23, -2.23], "Mn2": [0.66, -0.66]}, "with_spin_orbit": {"sizes_of_spin_moments_μB": {"Ti": {"from": 0.19, "to": 0.85}, "Mn": {"from": 0.65, "to": 2.22}}}, "without_it_on_the_same_k_points": {"sizes_of_spin_moments_μB": {"Ti": {"from": 0.19, "to": 0.85}, "Mn": {"from": 0.66, "to": 2.23}}}, "list_of_orders": [{"order": "the ground state's order (spins opposed in all of the Mn1–Ti1 pairs at 2.61 Å, none of the Mn1–Mn1 pairs at 3.01 Å and all at 12.16 Å)", "energy_meV_per_magnetic_atom": -2.1}, {"order": "spins opposed in all of the Mn1–Ti1 pairs at 2.61 Å, none of the Mn1–Mn1 pairs at 3.01 Å and none at 12.16 Å", "energy_meV_per_magnetic_atom": 0}, {"order": "spins opposed in 1/5 of the Mn1–Mn1 pairs at 3.01 Å and all at 12.16 Å (no moment on Ti)", "energy_meV_per_magnetic_atom": 36}]}, "structure": {"cell": {"a": 3.011, "c": 15.172}, "sites": [["Ti", "1a", 0, 0, 0], ["Ti", "2g", 0, 0, 0.2035], ["Ti", "2g", 0, 0, 0.3926], ["Mn", "2h", 0.5, 0.5, 0.0994], ["Mn", "2h", 0.5, 0.5, 0.2992], ["Ir", "1d", 0.5, 0.5, 0.5]], "relaxed_in": "r²SCAN", "starting_structure": "a calculated one from the Alexandria database"}, "ground_state": {"method": "r²SCAN", "program": "dft", "energy_above_hull_meV_per_atom": 16}, "notes_on_the_results": {"notes": ["By their coarse meshes of k-points, the list's energies can be several meV off.", "The magnetic order is undecided, since the lowest states are too close to rank with confidence. One of them has a net moment of 2.4 μB per formula unit, and the values are for another. Spins are parallel out to 6.05 Å, and opposed in all of the Mn2–Mn2 pairs at 6.09 Å and in none at 6.73 Å.", "This is the lowest state found from 38 collinear starts. The list's distances and energies, per Mn, are from rougher runs with fewer k-points, on the structure relaxed from parallel spins. With the full k-points, and relaxed only where that promised a gain, this state lies 1.6 meV per Mn below the state that parallel spins led to. Relaxing this order promised next to no gain, so its structure is the one to which the parallel start relaxed. Some spins of a parallel start turned over by themselves, so there is no relaxed parallel state to compare with. The list leaves out further states, from +79 up."]}}